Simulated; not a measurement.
{"series": "Core levels of the products of the adsorption of NO on the close-packed faces of bare metals", "what_changes": "the metal", "about": "These values are gathered from the members' own records, and the series may have further members that aren't given here. A pair of members is compared in the methods that have both. The methods disagree on it if two put it in opposite orders, each by more than any stated margin, and it's otherwise too close to tell if one is within that margin. Signs are counted likewise. A percentage is null where the mean size is within the margin. Agreement between methods doesn't show that they're right.", "quantities": [{"quantity": "O 1s binding energy from the Fermi level, in eV", "methods_and_checks": ["Plane-wave PAW DFT in VASP 6.6.1, as the difference of total energies with and without a core hole, corrected on a surface for the hole's periodic images. Each functional takes the same structure, which r²SCAN+rVV10 in our DFT code relaxed, mostly from a learned potential's proposal. Each element's binding energies are tied to one measured line, so the functionals' agreement on their size shows little, and it's their changes between members that test them. The runs have a frozen core, and on our test molecules r²SCAN's 2p shifts of Al, Si, P and S were on average 6 to 7% larger than all-electron PySCF's, by up to 0.6 eV, and some metals' were off by as large a share or more. A small shift whose initial- and final-state parts nearly cancel can be off by a larger one. A member with unlike atoms of an element gives the sort that its note names. Unless the quantity names an element, that atom can be of another element from one member to the next, as the one that binds comes first. Outside metals each face has its own zero, its vacuum level, so a change of binding energy between faces includes that of their potentials, and spectra wouldn't show it as it stands. Members can differ in their site and coverage, and their own records have the known errors."], "members": [{"member": "bare Al(111)", "note": "1s of O, bonded to 3 Al of the surface; its sort is unchecked against measurements", "r²SCAN": 530.95, "RPBE": 530.88, "PBEsol": 531.09}, {"member": "bare Ta(110)", "note": "1s of O, bonded to 3 Ta of the surface", "r²SCAN": 530.59, "RPBE": 530.62, "PBEsol": 530.79}, {"member": "bare W(110)", "note": "1s of O, bonded to 3 W of the surface; its sort is unchecked against measurements", "r²SCAN": 530.57, "RPBE": 530.64, "PBEsol": 530.83}], "agreement": {"margin": 0.1, "all methods": {"on_each_member's_sign": {"agree": 3, "disagree": 0}, "on_each_pair's_order": {"agree": 2, "disagree": 0, "too_close_to_tell": 1}}, "RPBE against r²SCAN": {"on_each_member's_sign": {"agree": 3, "disagree": 0}, "on_each_pair's_order": {"agree": 2, "disagree": 0, "too_close_to_tell": 1}, "mean_difference": 0.01, "mean_absolute_difference_as_percent_of_the_mean_size": 0.0, "mean_absolute_difference_in_changes_between_members_as_percent_of_their_mean_size": 36.8}, "PBEsol against r²SCAN": {"on_each_member's_sign": {"agree": 3, "disagree": 0}, "on_each_pair's_order": {"agree": 2, "disagree": 0, "too_close_to_tell": 1}, "mean_difference": 0.2, "mean_absolute_difference_as_percent_of_the_mean_size": 0.0, "mean_absolute_difference_in_changes_between_members_as_percent_of_their_mean_size": 31.6}}}, {"quantity": "N 1s binding energy from the Fermi level, in eV", "methods_and_checks": ["Plane-wave PAW DFT in VASP 6.6.1, as the difference of total energies with and without a core hole, corrected on a surface for the hole's periodic images. Each functional takes the same structure, which r²SCAN+rVV10 in our DFT code relaxed, mostly from a learned potential's proposal. Each element's binding energies are tied to one measured line, so the functionals' agreement on their size shows little, and it's their changes between members that test them. The runs have a frozen core, and on our test molecules r²SCAN's 2p shifts of Al, Si, P and S were on average 6 to 7% larger than all-electron PySCF's, by up to 0.6 eV, and some metals' were off by as large a share or more. A small shift whose initial- and final-state parts nearly cancel can be off by a larger one. A member with unlike atoms of an element gives the sort that its note names. Unless the quantity names an element, that atom can be of another element from one member to the next, as the one that binds comes first. Outside metals each face has its own zero, its vacuum level, so a change of binding energy between faces includes that of their potentials, and spectra wouldn't show it as it stands. Members can differ in their site and coverage, and their own records have the known errors."], "members": [{"member": "bare Al(111)", "note": "1s of N, bonded to 3 Al of the surface; its sort is unchecked against measurements", "r²SCAN": 395.52, "RPBE": 395.6, "PBEsol": 395.83}, {"member": "bare Ta(110)", "note": "1s of N, bonded to 5 Ta of the surface", "r²SCAN": 397.1, "RPBE": 397.2, "PBEsol": 397.41}, {"member": "bare W(110)", "note": "1s of N, bonded to 4 W of the surface; its sort is unchecked against measurements", "r²SCAN": 396.65, "RPBE": 396.74, "PBEsol": 396.95}], "agreement": {"margin": 0.1, "all methods": {"on_each_member's_sign": {"agree": 3, "disagree": 0}, "on_each_pair's_order": {"agree": 3, "disagree": 0}}, "RPBE against r²SCAN": {"on_each_member's_sign": {"agree": 3, "disagree": 0}, "on_each_pair's_order": {"agree": 3, "disagree": 0}, "mean_difference": 0.09, "mean_absolute_difference_as_percent_of_the_mean_size": 0.0, "mean_absolute_difference_in_changes_between_members_as_percent_of_their_mean_size": 1.3}, "PBEsol against r²SCAN": {"on_each_member's_sign": {"agree": 3, "disagree": 0}, "on_each_pair's_order": {"agree": 3, "disagree": 0}, "mean_difference": 0.307, "mean_absolute_difference_as_percent_of_the_mean_size": 0.1, "mean_absolute_difference_in_changes_between_members_as_percent_of_their_mean_size": 0.6}}}, {"quantity": "shift from the substrate's own line, of a surface atom that the species has changed, in eV", "methods_and_checks": ["Plane-wave PAW DFT in VASP 6.6.1, as the difference of total energies with and without a core hole, corrected on a surface for the hole's periodic images. Each functional takes the same structure, which r²SCAN+rVV10 in our DFT code relaxed, mostly from a learned potential's proposal. Each element's binding energies are tied to one measured line, so the functionals' agreement on their size shows little, and it's their changes between members that test them. The runs have a frozen core, and on our test molecules r²SCAN's 2p shifts of Al, Si, P and S were on average 6 to 7% larger than all-electron PySCF's, by up to 0.6 eV, and some metals' were off by as large a share or more. A small shift whose initial- and final-state parts nearly cancel can be off by a larger one. A member with unlike atoms of an element gives the sort that its note names. Unless the quantity names an element, that atom can be of another element from one member to the next, as the one that binds comes first. Outside metals each face has its own zero, its vacuum level, so a change of binding energy between faces includes that of their potentials, and spectra wouldn't show it as it stands. Members can differ in their site and coverage, and their own records have the known errors."], "members": [{"member": "bare Al(111)", "note": "2p3/2 of surface Al bonded to 7 Al, and to N and O of the species; its sort is unchecked against measurements", "r²SCAN": 0.52, "RPBE": 0.52, "PBEsol": 0.51}, {"member": "bare Ta(110)", "note": "4f7/2 of surface Ta bonded to 9 Ta, and to O and N of the species", "r²SCAN": 0.88, "RPBE": 0.79, "PBEsol": 0.77}, {"member": "bare W(110)", "note": "4f7/2 of surface W bonded to 10 W, and to N of the species; its sort is unchecked against measurements", "r²SCAN": 0.04, "RPBE": 0.01, "PBEsol": 0.01}], "agreement": {"margin": 0.1, "all methods": {"on_each_member's_sign": {"agree": 2, "disagree": 0, "too_close_to_tell": 1}, "on_each_pair's_order": {"agree": 3, "disagree": 0}}, "RPBE against r²SCAN": {"on_each_member's_sign": {"agree": 2, "disagree": 0, "too_close_to_tell": 1}, "on_each_pair's_order": {"agree": 3, "disagree": 0}, "mean_difference": -0.04, "mean_absolute_difference_as_percent_of_the_mean_size": 8.3, "mean_absolute_difference_in_changes_between_members_as_percent_of_their_mean_size": 10.7}, "PBEsol against r²SCAN": {"on_each_member's_sign": {"agree": 2, "disagree": 0, "too_close_to_tell": 1}, "on_each_pair's_order": {"agree": 3, "disagree": 0}, "mean_difference": -0.05, "mean_absolute_difference_as_percent_of_the_mean_size": 10.4, "mean_absolute_difference_in_changes_between_members_as_percent_of_their_mean_size": 11.9}}}]}